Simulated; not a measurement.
{"formula": "BiMg2InO6", "space_group": "R3", "property": "electronic permittivity and Born charges", "method": {"name": "HSE06 perturbation theory, with the ions held, on the structure from r²SCAN", "program": "dft", "known_error": "In our tests of HSE06 on 19 crystals without moments, the electronic permittivity was typically 2% from the measured one, and at worst 35% too low."}, "notes": ["The indices and the reflectance, at normal incidence, hold well below the gap and above the vibrations, and the polarisability is by Clausius and Mossotti's relation. A single permittivity is a mean over directions, and the single index and the reflectance follow from the mean electronic permittivity. The principal indices are listed lowest first, and the birefringence is their spread.", "Tensors have x along a and y in the plane of a and b, and a Born tensor is that of the atom at its site's listed position, with a row for each direction of the field. An element's sites are numbered in the structure's order.", "The structure's stability wasn't tested in HSE06.", "The values leave out spin–orbit coupling.", "The remaining notes are on the crystal's structure and ground state.", "The gap of an oxide of Zn, Cd, In or tetravalent Sn in r²SCAN is often half the real one."], "structure": {"cell": {"a": 5.339, "c": 14.292}, "sites": [["Bi", "3a", 0, 0, 0], ["Mg", "3a", 0, 0, 0.2075], ["Mg", "3a", 0, 0, 0.7063], ["In", "3a", 0, 0, 0.4935], ["O", "9b", 0.0332, 0.3615, 0.2709], ["O", "9b", 0.0457, 0.6826, 0.7693]], "relaxed_in": "r²SCAN", "starting_structure": "a calculated one from the Alexandria database"}, "values": {"electronic_permittivity": 4.21, "refractive_index": 2.05, "principal_refractive_indices": [2.038, 2.059, 2.059], "birefringence": 0.021, "reflectance_below_the_gap": 0.119, "electronic_polarisability_Å3_per_formula_unit": 14.5, "electronic_permittivity_tensor": [[4.24, 0, 0], [0, 4.24, 0], [0, 0, 4.15]], "born_charges_e": [{"site": "Bi", "mean": 4.62, "tensor": [[4.61, -0.57, 0], [0.57, 4.61, 0], [0, 0, 4.64]]}, {"site": "Mg1", "mean": 2.15, "tensor": [[2.06, -0.38, 0], [0.38, 2.06, 0], [0, 0, 2.34]]}, {"site": "Mg2", "mean": 2.04, "tensor": [[2.24, 0.2, 0], [-0.2, 2.24, 0], [0, 0, 1.64]]}, {"site": "In", "mean": 3.68, "tensor": [[3.59, 0.69, 0], [-0.69, 3.59, 0], [0, 0, 3.84]]}, {"site": "O1", "mean": -2.1, "tensor": [[-2.2, -0.14, 0.51], [-0.12, -2.01, 0.07], [0.63, 0.03, -2.08]]}, {"site": "O2", "mean": -2.07, "tensor": [[-2.28, -0.08, 0.4], [-0.14, -1.85, 0.31], [0.4, 0.39, -2.07]]}]}, "ground_state": {"method": "r²SCAN", "program": "dft", "energy_above_hull_meV_per_atom": 0, "magnetic_order": "none"}, "run_times": {"this_property": ["HSE06 single point (10 atoms, 50 k-points): 11 s on 16 vCPUs (AMD EPYC).", "HSE06 DFPT permittivity and Born charges with their ground state (10 atoms, 50 k-points, further k-points of its own for the field's response): 40 s on 16 vCPUs (AMD EPYC).", "Together these used 14 vCPU-minutes."]}}